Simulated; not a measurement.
{"fragment": "MoO(OH)Cl2", "formula": "MoHO2Cl2", "face": "Mo₅Si₃(110)", "about": "Part of a network of reactions for the thermal atomic layer deposition of Mo5Si3 on itself. The slab was cut from the crystal at rev-vdW-DF2's lattice (a = 9.661, c = 4.905 Å), and is 6.8 Å thick, with its lowest 39% of atoms held and Si outermost. In rev-vdW-DF2 it had the lowest surface energy of 18 endings of 3 low-index faces that aren't polar, each in its smallest cell, at chemical potentials midway between those of the film's equilibria with its two neighbouring solids. In rev-vdW-DF2's tests of this slab with Cl, CO and an adatom, a finer k-mesh than the energies' moved an energy of adsorption by up to 0.01 eV (0.7%), a wider cell (where the site was the same) by 0.010 eV (0.5%), and more held layers by 0.11 eV (5.8%), where the percentages are of those energies' mean size.", "method": "Plane-wave PAW DFT. rev-vdW-DF2 made the structures and vibrations, from starts that learned potentials proposed, and r²SCAN+rVV10, optB88-vdW and RPBE are single points on those structures. optB88-vdW is close kin to rev-vdW-DF2, so their agreement shows little, and RPBE has no dispersion, so it binds large fragments too weakly. A star marks what is adsorbed. Each fragment is alone in its cell on a clean face, where a film that grows is crowded and rough. Energies are electronic, with no zero-point energy unless they say so. The slab is Mo30Si24, with its lowest 21 atoms held, in a cell of 1.01 nm² by 22.5 Å, with a dipole correction. Its k-mesh is 2×2 shifted for structures and 3×3 for energies, which are extrapolated from a Gaussian smearing of 0.2 eV. Each energy had a search for lower electronic states. rev-vdW-DF2's also tested for a magnet, and the other methods have spin only where it found one. Free molecules and solids were relaxed in rev-vdW-DF2 too, in cells and meshes of their own, and each method has one cutoff for them and the slab. Atoms count as bonded within 1.22 times the sum of their covalent radii plus 0.1 Å, and hollows of different stacking aren't told apart. Wavenumbers are with the slab held still, so by the reduced mass the stretch of a bond to one of its atoms is too low, by up to about half where that atom is much the lighter.", "search": "The learned potential PET-MAD relaxed 112 starts, which were made by docking it at random sites. It then tried 96 changes to the lowest. Another learned potential relaxed 144 more starts. DFT relaxed 6 of the proposed structures.", "known_errors": ["Against 9 binding energies of H, O and small molecules on Ru, Rh and Ir, derived from measurements, the mean absolute error was 0.33 eV (29% of the mean size) in rev-vdW-DF2, 0.49 (43%) in r²SCAN+rVV10, 0.33 (29%) in optB88-vdW and 0.29 (25%) in RPBE. In rev-vdW-DF2, all of them were too strong. RPBE's error is mostly that of NH₃ and two alkanes, which it binds too weakly or not at all. In rev-vdW-DF2, 7 differences between them of over 0.2 eV (0.61 on average) were 25% off, and 100% had the right sign. So rev-vdW-DF2 missed our pass mark (0.2 eV and 25%, with differences under 50% off and 85% right in sign). Trends between faces are barely tested. No measured case had a halogen, a precursor or a large ligand, or was on Mo or a compound.", "In all 26 whole reactions that were checked against tabulated enthalpies (of metal halides, carbonyls and RuO₄), all four methods put the way from the gaseous precursor to the film too far uphill, by a mean 1.6 to 1.9 eV a molecule (47% to 57% of the mean size). Their spread doesn't show this error, and how it's shared among the steps is unknown.", "A random 75 early fragments were searched again, about three times as hard and from another seed. In rev-vdW-DF2 that found a state over 0.1 eV lower (3% of a mean formation energy) in 6 of them, by at most 0.8 eV. The larger ones among them had had about 50 to 65 starts on PET-MAD, where later ones have 112."], "first_starts_that_became_something_else_on_PET-MAD": {"MoO(OH)Cl* + Cl*": 28, "MoOCl2* + OH*": 7, "Mo(OH)Cl2* + O*": 4, "MoO(OH)* + 2 Cl*": 2, "others": 2}, "formation_energy_eV": {"reaction": "Mo(solid) + 2 HCl(g) + 2 H2O(g) → MoO(OH)Cl2* + 2.5 H2(g)", "rev-vdW-DF2": -3.85, "r²SCAN+rVV10": -4.12, "optB88-vdW": -4.1, "RPBE": -2.31, "range": "1.81 eV, 50% of their mean size (0.27 eV without RPBE)", "signs": "agree"}, "in_rev-vdW-DF2": {"bonded": "Mo to 3 Mo and 3 Si; Cl to 2 Mo; O to 1 Si; O to 2 Mo", "bonds_to_the_slab_Å": {"Mo1–Si(s)": [2.45, 2.46, 2.62], "Mo1–Mo(s)": [2.87, 3.06, 3.2], "Cl2–Mo(s)": [2.49, 2.53], "O4–Si(s)": [1.75], "O6–Mo(s)": [1.99, 2.05]}, "own_bonds_Å": {"Mo1–Cl3": 2.33, "Mo1–O4": 2.27, "O4–H5": 0.98, "Mo1–O6": 2.15}, "bader_charge_e": -1.91, "bader_charges_e": {"Mo1": 0.94, "Cl2": -0.54, "Cl3": -0.53, "O4": -1.33, "H5": 0.58, "O6": -1.04}, "work_function_eV": {"clean": 4.92, "with_it": 5.28}, "d_band_centre_of_the_bonded_atoms_when_clean_eV": -0.34, "largest_move_of_a_slab_atom_Å": 0.28, "structure_Å": "Mo1 0.00 0.00 0.84; Cl2 0.90 -2.84 1.21; Cl3 -0.66 0.31 3.05; O4 2.08 0.17 1.74; H5 2.04 0.91 2.39; O6 -2.11 0.11 0.44; Mo(s) 0.84 0.60 -2.04; Si(s) -0.68 -1.34 -1.09; Mo(s) -1.71 1.51 -0.90; Mo(s) 1.92 -1.91 -0.86; Si(s) 2.44 0.55 0.07; Si(s) 0.67 2.23 0.05; Mo(s) 0.09 -3.89 -0.93; Mo(s) -3.52 -0.54 -0.89"}, "doubts": ["Some of these results are doubtful; see the notes after them."], "notes_on_the_results": {"doubts": ["In DFT 3 of its 6 starts didn't stay whole, and the lowest of those became MoOCl2* + OH*, so this minimum may be a high and short-lived one, whose energy is no guide to how strongly the face binds it."]}, "run_times": ["a search for a fragment's poses with the learned potential PET-MAD (60 atoms): 692 s on 16 vCPUs (AMD EPYC).", "relaxations with a learned potential, and not DFT (60 atoms): 18 s on one shared H100.", "rev-vdW-DF2 relaxation of a slab, 7 runs (54 to 60 atoms): 20 to 292 s each on 16 vCPUs (AMD EPYC, Intel Xeon).", "rev-vdW-DF2 single point on a slab, with a search for lower electronic states, 3 runs (54 to 60 atoms): 14 to 205 s each on 16 vCPUs (AMD EPYC, Intel Xeon).", "r²SCAN+rVV10 single point on a slab, with a search for lower electronic states, 2 runs (54 to 60 atoms): 105 to 177 s each on 16 vCPUs (Intel Xeon).", "optB88-vdW single point on a slab, with a search for lower electronic states, 2 runs (54 to 60 atoms): 19 to 42 s each on 16 vCPUs (AMD EPYC, Intel Xeon).", "RPBE single point on a slab, with a search for lower electronic states, 2 runs (54 to 60 atoms): 16 to 76 s each on 16 vCPUs (AMD EPYC, Intel Xeon).", "rev-vdW-DF2 force constants of an adsorbate by finite differences in the DFT code (60 atoms): 455 s on 16 vCPUs (AMD EPYC)."]}